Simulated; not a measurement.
{"material": "Immm V₃B₄(001) on Pm-3m HoTl(110)", "family": "joints between two conductors", "design": {"substrate": "HoTl", "film": "V3B4", "fit": 1}, "method": "One abrupt interface between two stoichiometric slabs in vacuum, at 0 K, with the film strained to the substrate. Indices are on the axes of each space group's standard setting. Each crystal was relaxed beforehand in r²SCAN+rVV10 in VASP. The learned potential PET-MAD ranked its faces and endings, and with D3 chose the arrangement, and but for magnetic metals and some other magnets set the film's thinning and inner displacements and each slab's far face, which DFT holds as they are. r²SCAN+rVV10 in our DFT code (PAW, 480 eV, dipole correction) relaxed up to 6 Å on each side of the interface, and the same atoms of each slab alone, for up to three pairs of endings. The values are those of the pair with the highest work of separation less the cost of its two cuts, which is the potential's less what the bare slabs gain in DFT.", "check_against_measurements": {"summary": "The works were compared with published values for 30 pairs. The 6 pairs of solid elements, whose values rest on estimated surface energies, were 0.27 J/m² off (root mean square), but the 24 of a metal on a carbide, nitride or boride, mostly measured as liquid drops and then raised by 28% (the median by which the solid metals' calculated surface energies exceed their liquids' measured surface tensions), were 1.3 J/m² too high on average, and their differences hardly beat predicting none (1.15 against 1.26 J/m²). The work functions of 41 faces, nearly all of elements, were 0.31 eV off, and 0.11 eV too low on average. Works between other compounds, and the distance, are unchecked. About a fifth of the library was added after this comparison: most of its magnets, ordered alloys and semimetals, every crystal of over 24 atoms, and those with Pr, Nd or a noble gas.", "properties": {"work of separation": {"bar": "missed, with an error in a change of 1.18 J/m², against a bar of 0.45 and 1.44 for predicting no change", "least_change_taken_as_resolved": "1.45 J/m²"}, "contact potential": {"bar": "missed, with an error in a change of 0.41 eV, against a bar of 0.30 and 0.82 for predicting no change", "least_change_taken_as_resolved": "0.45 eV"}}}, "known_limit": "Where our DFT code holds a lanthanide's 4f shell in the core, it uses pslibrary's PAW files with an added f projector. That projector was set by agreement with VASP, so a repeat in VASP isn't wholly independent.", "warnings": ["The 4f electrons of Ho are held in the core, as for a trivalent atom, by pslibrary's PAW files with an added f projector that was set by agreement with VASP.", "Nothing tests how far the two crystals would react in time, or whether this interface could be grown. Other faces, endings or oxygen contents can give very different values."], "substrate": {"formula": "HoTl", "space_group": "Pm-3m", "lattice_lengths_A": [3.731, 3.731, 3.731], "face": "(110)", "cells_in_the_ending": 1, "outer_planes_before_relaxing": "HoTl, HoTl at 2.6 Å", "on_the_relaxed_bare_face": "each element's outermost atom lies at a depth of 0.0 Å for Tl and 0.2 Å for Ho", "bare_work_function_eV": 3.85}, "film": {"formula": "V3B4", "space_group": "Immm", "lattice_lengths_A": [2.967, 3.022, 13.148], "face": "(001)", "cells_in_the_ending": 1, "outer_planes_before_relaxing": "V, B at 0.7 Å, B at 1.6 Å, V at 2.5 Å", "on_the_relaxed_bare_face": "each element's outermost atom lies at a depth of 0.0 Å for V and 0.6 Å for B", "note": "The lattice lengths are the unstrained crystal's, and the bare levels the strained film's.", "bare_work_function_eV": 4.16}, "fit": "9 cells of V₃B₄(001) on 4 of HoTl(110), with [3-10] along [1-12], in 78.7 Å² and 166 atoms; the film is strained by +0.8% and −3.2% in the plane and +0.4% along its normal", "values": {"work_of_separation_J_per_m2": 3.3, "shortest_distance_across_A": 2.76, "contact_potential_eV": 0.32}, "standard_errors": {}, "definitions": {"work_of_separation_J_per_m2": "The energy to part the interface into two relaxed slabs, with the film still strained.", "shortest_distance_across_A": "The shortest distance between an atom of the substrate and one of the film.", "contact_potential_eV": "The film's work function less the substrate's, on the bare faces that join."}, "search": ["the learned potential PET-MAD, with D3's dispersion, relaxed 32 placings, and has a work of separation of 3.52 J/m² for this one", "HoTl ends, before relaxing and in one cell of its face, in HoTl, HoTl at 2.6 Å", "V₃B₄ ends, before relaxing and in one cell of its face, in V, B at 0.7 Å, B at 1.6 Å, V at 2.5 Å", "the potential has no spin, and was given Y in place of Ho"], "other_endings": [], "bonding": "shortest distance across 2.76 Å (B–Tl, the film's atom first); contacts within 1.17 times their covalent radii and 0.7 Å of both atoms' shortest: V–Tl 17.8 per nm² at 2.81–3.20 Å, V–Ho 20.3 per nm² at 2.82–3.45 Å, B–Ho 5.1 per nm² at 2.83–2.87 Å", "structure": {"cell_A": [[7.462, 5.276, 0.0], [-7.462, 5.276, 0.0], [0.0, 0.0, 38.4]], "symbols": "Ho Tl Ho Tl Ho Tl Ho Tl Ho Tl Ho Tl Ho Tl Ho Tl Ho Tl Ho Tl Ho Tl Ho Tl Ho Tl Ho Tl Ho Tl Ho Tl Ho Tl Ho Tl Ho Tl Ho Tl V B B V B B V V B B V B B V V B B V B B V V B B V B B V V B B V B B V V B B V B B V V B B V B B V V B B V B B V V B B V B B V V B B V B B V V B B V B B V V B B V B B V V B B V B B V V B B V B B V V B B V B B V V B B V B B V V B B V B B V V B B V B B V", "substrate_atoms": 40, "positions_from_the_learned_potential_A": [[-3.74, 5.28, 7.04], [-1.87, 7.92, 6.94], [3.73, 2.64, 9.74], [-1.87, 5.28, 9.73], [-3.73, 5.28, 12.4], [-1.87, 7.91, 12.4], [-3.73, 7.64, 15.12], [-1.84, 4.95, 15.05], [-3.49, 5.22, 17.84], [-1.58, 7.73, 17.93], [-0.01, 0.01, 7.04], [1.86, 2.64, 6.94], [-0.0, 2.64, 9.74], [-5.6, 5.28, 9.73], [0.0, 0.0, 12.4], [1.87, 2.64, 12.4], [0.03, 2.31, 15.14], [-5.51, 4.97, 15.06], [0.13, 10.3, 17.81], [1.86, 2.22, 18.0], [-0.01, 5.28, 7.04], [1.86, 7.92, 6.94], [-0.0, 7.92, 9.74], [1.86, 5.28, 9.73], [0.0, 5.28, 12.4], [1.87, 7.91, 12.4], [-0.02, 7.66, 15.09], [1.79, 4.97, 15.09], [-0.25, 4.53, 17.84], [1.87, 7.52, 17.66], [3.72, 5.28, 7.04], [-1.87, 2.64, 6.94], [-3.73, 2.64, 9.74], [5.59, 5.28, 9.73], [3.73, 5.28, 12.4], [-1.87, 2.64, 12.4], [3.76, 7.61, 15.1], [5.58, 4.98, 15.07], [3.57, 4.7, 17.81], [-2.16, 1.98, 17.92], [0.19, 10.42, 31.46], [5.58, 4.85, 30.96], [6.41, 6.02, 29.97], [-0.64, 9.24, 29.07], [6.41, 6.02, 28.24], [5.58, 4.85, 27.3], [-1.47, 8.07, 26.63], [0.61, 8.36, 24.98], [-1.47, 8.07, 24.33], [-0.64, 9.25, 23.38], [6.41, 6.02, 22.53], [-0.63, 9.26, 21.64], [-1.48, 8.08, 20.77], [5.58, 4.85, 20.06], [2.68, 8.66, 31.46], [0.61, 8.36, 30.96], [1.44, 9.54, 29.97], [1.85, 7.48, 29.07], [1.43, 9.54, 28.24], [0.61, 8.36, 27.3], [1.02, 6.31, 26.63], [3.09, 6.61, 24.98], [1.02, 6.31, 24.33], [1.85, 7.48, 23.39], [1.43, 9.53, 22.54], [1.85, 7.48, 21.66], [1.03, 6.3, 20.75], [0.6, 8.32, 20.09], [5.17, 6.9, 31.46], [3.09, 6.61, 30.96], [3.92, 7.78, 29.97], [4.34, 5.73, 29.07], [3.92, 7.78, 28.24], [3.09, 6.6, 27.3], [3.51, 4.55, 26.63], [5.58, 4.85, 24.98], [3.51, 4.55, 24.33], [4.34, 5.72, 23.38], [3.93, 7.77, 22.54], [4.33, 5.71, 21.64], [3.52, 4.56, 20.62], [3.11, 6.64, 20.09], [-1.47, 8.07, 31.46], [-3.54, 7.78, 30.96], [4.75, 3.67, 29.97], [-2.3, 6.9, 29.07], [4.75, 3.67, 28.24], [-3.54, 7.78, 27.3], [-3.13, 5.73, 26.63], [-1.05, 6.02, 24.98], [-3.13, 5.72, 24.33], [-2.3, 6.9, 23.39], [4.75, 3.67, 22.53], [-2.31, 6.89, 21.66], [-3.14, 5.71, 20.67], [-3.55, 7.76, 20.07], [1.02, 6.31, 31.46], [-1.05, 6.02, 30.96], [-0.22, 7.19, 29.97], [0.19, 5.14, 29.07], [-0.22, 7.19, 28.24], [-1.05, 6.02, 27.3], [-0.64, 3.97, 26.63], [1.44, 4.26, 24.98], [-0.64, 3.97, 24.33], [0.19, 5.14, 23.39], [-0.23, 7.19, 22.54], [0.19, 5.13, 21.67], [-0.62, 3.98, 20.67], [-1.07, 6.03, 20.15], [3.51, 4.55, 31.46], [1.44, 4.26, 30.96], [2.26, 5.43, 29.97], [2.68, 3.38, 29.07], [2.26, 5.43, 28.24], [1.44, 4.26, 27.3], [1.85, 2.21, 26.63], [-3.54, 7.78, 24.98], [1.85, 2.21, 24.32], [2.68, 3.38, 23.38], [2.27, 5.44, 22.54], [2.7, 3.4, 21.65], [1.85, 2.21, 20.79], [1.46, 4.25, 20.12], [-3.13, 5.73, 31.46], [-5.2, 5.43, 30.96], [-4.37, 6.6, 29.97], [-3.95, 4.55, 29.07], [-4.37, 6.6, 28.24], [-5.2, 5.43, 27.3], [2.68, 8.66, 26.63], [-2.71, 3.67, 24.98], [2.68, 8.66, 24.33], [-3.96, 4.56, 23.39], [-4.37, 6.61, 22.54], [-3.95, 4.56, 21.66], [-4.79, 3.4, 20.75], [-5.22, 5.44, 20.11], [-0.64, 3.97, 31.46], [-2.71, 3.67, 30.96], [-1.88, 4.85, 29.97], [-1.47, 2.79, 29.07], [-1.88, 4.85, 28.24], [-2.71, 3.67, 27.3], [5.17, 6.9, 26.63], [-0.22, 1.92, 24.98], [5.17, 6.9, 24.33], [-1.46, 2.8, 23.39], [-1.88, 4.85, 22.55], [-1.45, 2.8, 21.66], [-2.28, 1.62, 20.77], [-2.69, 3.66, 20.14], [1.85, 2.21, 31.46], [-0.22, 1.92, 30.96], [0.61, 3.09, 29.97], [1.02, 1.03, 29.07], [0.61, 3.09, 28.24], [-0.22, 1.91, 27.3], [0.19, 10.42, 26.63], [-5.2, 5.43, 24.98], [0.19, 10.42, 24.33], [1.02, 1.03, 23.38], [0.61, 3.08, 22.54], [1.0, 1.02, 21.65], [0.18, 10.41, 20.62], [-0.21, 1.94, 20.07]], "relaxed_positions_A": [[-3.74, 5.28, 7.04], [-1.87, 7.92, 6.94], [3.73, 2.64, 9.74], [-1.87, 5.28, 9.73], [-3.73, 5.28, 12.4], [-1.87, 7.91, 12.4], [-3.72, 7.69, 15.15], [-1.83, 5.04, 15.04], [-3.47, 5.29, 17.83], [-1.58, 7.81, 17.91], [-0.01, 0.01, 7.04], [1.86, 2.64, 6.94], [-0.0, 2.64, 9.74], [-5.6, 5.28, 9.73], [0.0, 0.0, 12.4], [1.87, 2.64, 12.4], [0.02, 2.4, 15.18], [-5.52, 5.05, 15.04], [0.13, 10.36, 17.74], [1.85, 2.26, 17.99], [-0.01, 5.28, 7.04], [1.86, 7.92, 6.94], [-0.0, 7.92, 9.74], [1.86, 5.28, 9.73], [0.0, 5.28, 12.4], [1.87, 7.91, 12.4], [-0.0, 7.72, 15.11], [1.81, 5.05, 15.05], [-0.24, 4.57, 17.84], [1.9, 7.6, 17.65], [3.72, 5.28, 7.04], [-1.87, 2.64, 6.94], [-3.73, 2.64, 9.74], [5.59, 5.28, 9.73], [3.73, 5.28, 12.4], [-1.87, 2.64, 12.4], [3.76, 7.7, 15.11], [5.58, 5.05, 15.02], [3.57, 4.73, 17.75], [-2.16, 2.01, 17.9], [0.19, 10.44, 31.44], [5.58, 4.87, 30.94], [6.41, 6.04, 29.95], [-0.64, 9.27, 29.05], [6.41, 6.04, 28.22], [5.58, 4.87, 27.28], [-1.47, 8.09, 26.61], [0.6, 8.39, 24.96], [-1.47, 8.1, 24.29], [-0.64, 9.27, 23.34], [6.41, 6.04, 22.49], [-0.63, 9.28, 21.58], [-1.49, 8.11, 20.72], [5.58, 4.88, 19.99], [2.67, 8.68, 31.44], [0.6, 8.39, 30.94], [1.43, 9.56, 29.95], [1.85, 7.51, 29.05], [1.43, 9.56, 28.22], [0.6, 8.39, 27.28], [1.02, 6.34, 26.61], [3.09, 6.63, 24.96], [1.02, 6.34, 24.3], [1.85, 7.51, 23.35], [1.43, 9.56, 22.5], [1.85, 7.51, 21.6], [1.02, 6.32, 20.7], [0.59, 8.35, 20.02], [5.16, 6.92, 31.44], [3.09, 6.63, 30.94], [3.92, 7.8, 29.95], [4.33, 5.75, 29.05], [3.92, 7.8, 28.22], [3.09, 6.63, 27.28], [3.5, 4.58, 26.61], [5.58, 4.87, 24.96], [3.51, 4.58, 24.3], [4.34, 5.74, 23.34], [3.92, 7.8, 22.5], [4.33, 5.74, 21.58], [3.52, 4.59, 20.58], [3.09, 6.67, 20.02], [-1.47, 8.1, 31.44], [-3.54, 7.8, 30.94], [4.75, 3.7, 29.95], [-2.3, 6.92, 29.05], [4.75, 3.7, 28.22], [-3.54, 7.8, 27.28], [-3.13, 5.75, 26.61], [-1.06, 6.04, 24.96], [-3.13, 5.75, 24.3], [-2.3, 6.92, 23.35], [4.75, 3.7, 22.49], [-2.32, 6.91, 21.61], [-3.14, 5.74, 20.62], [-3.56, 7.79, 20.04], [1.02, 6.34, 31.44], [-1.06, 6.04, 30.94], [-0.23, 7.21, 29.95], [0.19, 5.16, 29.05], [-0.23, 7.21, 28.22], [-1.06, 6.04, 27.28], [-0.64, 3.99, 26.61], [1.43, 4.28, 24.96], [-0.64, 3.99, 24.3], [0.19, 5.16, 23.36], [-0.22, 7.22, 22.5], [0.19, 5.16, 21.62], [-0.63, 4.01, 20.62], [-1.08, 6.06, 20.11], [3.5, 4.58, 31.44], [1.43, 4.28, 30.94], [2.26, 5.46, 29.95], [2.68, 3.4, 29.05], [2.26, 5.46, 28.22], [1.43, 4.28, 27.28], [1.85, 2.23, 26.61], [-3.54, 7.8, 24.96], [1.85, 2.23, 24.29], [2.68, 3.41, 23.35], [2.27, 5.46, 22.5], [2.69, 3.43, 21.6], [1.85, 2.23, 20.74], [1.45, 4.28, 20.08], [-3.13, 5.75, 31.44], [-5.2, 5.46, 30.94], [-4.37, 6.63, 29.95], [-3.96, 4.58, 29.05], [-4.37, 6.63, 28.22], [-5.2, 5.46, 27.28], [2.67, 8.68, 26.61], [-2.71, 3.7, 24.96], [2.67, 8.68, 24.3], [-3.96, 4.58, 23.35], [-4.37, 6.63, 22.5], [-3.96, 4.59, 21.62], [-4.79, 3.42, 20.7], [-5.22, 5.47, 20.07], [-0.64, 3.99, 31.44], [-2.71, 3.7, 30.94], [-1.89, 4.87, 29.95], [-1.47, 2.82, 29.05], [-1.89, 4.87, 28.22], [-2.71, 3.7, 27.28], [5.16, 6.92, 26.61], [-0.23, 1.94, 24.96], [5.16, 6.92, 24.29], [-1.47, 2.82, 23.35], [-1.89, 4.87, 22.52], [-1.45, 2.83, 21.61], [-2.28, 1.64, 20.72], [-2.7, 3.69, 20.1], [1.84, 2.23, 31.44], [-0.23, 1.94, 30.94], [0.6, 3.11, 29.95], [1.02, 1.06, 29.05], [0.6, 3.11, 28.22], [-0.23, 1.94, 27.28], [0.19, 10.44, 26.61], [-5.2, 5.46, 24.96], [0.19, 10.44, 24.3], [1.01, 1.05, 23.34], [0.6, 3.11, 22.5], [1.0, 1.04, 21.6], [0.18, 10.43, 20.57], [-0.21, 1.96, 20.04]], "largest_force_eV_per_A": 0.024}, "run_times": ["structure search with the learned potential PET-MAD and D3 (166 atoms): 201 s on 16 vCPUs (AMD EPYC).", "r²SCAN+rVV10 relaxation of a slab in our DFT code, 3 runs (40 to 166 atoms): 37 to 212 s each on 16 vCPUs (AMD EPYC).", "r²SCAN+rVV10 single point of a slab in our DFT code, 3 runs (40 to 166 atoms): 28 to 396 s each on 16 vCPUs (AMD EPYC)."]}